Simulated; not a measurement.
{"formula": "RbBr", "space_group": "Fm-3m", "property": "relaxed structure and ground state", "method": {"name": "optB88-vdW", "program": "VASP 6.6.1", "in_general": "The crystal is relaxed with density functional theory in VASP, a plane-wave PAW code, using optB88-vdW, a nonlocal van der Waals functional, with spin. DFT starts from a learned potential's guess (PET-MAD or PET-OMat) where that lies near the starting structure, and from the starting structure too where the guess goes far. A few collinear magnetic orders are tried wherever a moment survives, and the relaxation keeps the starting symmetry unless such an order lowers it. All this is at 0 K, for perfectly ordered crystals, without zero-point energy, spin–orbit coupling or a Hubbard U. VASP gives the energies, forces and stresses, and our own optimiser moves the atoms and the cell, with the stress corrected for the finite cutoff."}, "values": {"volume_Å3_per_atom": 40.4, "density_g_per_cm3": 3.4, "formation_energy_eV_per_atom": -1.862, "band_gap_eV": 4.19, "least_direct_gap_eV": 4.19, "magnetic_order": "none"}, "structure": {"cell": {"a": 6.863}, "sites": [["Rb", "4a", 0, 0, 0], ["Br", "4b", 0.5, 0.5, 0.5]], "relaxed_in": "optB88-vdW", "starting_structure": "a measured one from the Crystallography Open Database", "before_relaxation": {"space_group": "Fm-3m", "cell": {"a": 6.877}, "sites": [["Rb", "4a", 0, 0, 0], ["Br", "4b", 0.5, 0.5, 0.5]]}}, "measured": ["Measured at an unlisted temperature: a = 6.877 Å (source paper unknown; COD 9009737). That cell is probably in the old kX units, and so may be 0.2% too short. The relaxed volume is 0.6% smaller.", "That cell is probably in kX units, and so 0.2% too short, which makes its volume 0.6% too small."], "notes_on_the_results": {"notes": ["Relaxed RbBr: space group Fm-3m, 2 atoms in the primitive cell, 40.40 Å³ per atom, 3.40 g/cm³", "Neighbours: Rb has 6 Br at 3.43 Å [RbBr₆ octahedron]. Br has 6 Rb at 3.43 Å.", "Formation energy: −1.862 eV per atom, from bcc Rb (space group Im-3m) and solid Br₂ (space group Cmce).", "Magnetism: no moments survive from a start with parallel spins.", "Band gap (optB88-vdW): 4.19 eV, direct, at Γ."]}, "run_times": {"this_calculation": ["VASP, optB88-vdW single point (2 atoms, 4×4×4 k-mesh, spin-polarised, light settings): 19 s on 16 vCPUs (Intel Xeon).", "The learned potential PET-OMat, finite-difference Hessian to precondition DFT's relaxation, 2 runs (2 atoms): 7 to 8 s each on 4 vCPUs.", "VASP, optB88-vdW relaxation, 2 runs (2 atoms): 31 s (6×6×6 k-mesh, 3 steps) and 53 s (4×4×4 k-mesh, 4 steps) on 16 vCPUs.", "VASP, optB88-vdW single point with band energies (2 atoms, 5×5×5 k-mesh, bands at 49 k-points): 22 s on 16 vCPUs (AMD EPYC).", "Together these used 34 vCPU-minutes."]}}